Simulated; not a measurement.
{"material": "amorphous C₇₃H₁₄Si₁₃ at 2.051 g/cm³", "family": "covalent amorphous films", "design": {"base": "C", "second": "Si", "second_percent": 13, "third": "H", "third_percent": 14, "fourth": null, "fourth_percent": 0, "packing": 72}, "nominal_atomic_percent": {"C": 73.0, "H": 14.0, "Si": 13.0}, "method": "One cell of this glass, which learned potentials quenched from the melt and DFT then relaxed. One cell's values scatter about the glass's. Springs hindered gas molecules from forming while it was hot, and where there is Si they also hinder any O from bonding to C or H. The density is an input. So fast a quench leaves far more dangling bonds than a real film has, and the composition may really crystallise or unmix. VASP then calculated the cells in r²SCAN+rVV10 at one k-point, without spin. A cell counts as relaxed if no force is over 0.15 eV/Å. A learned potential proposes how the ions follow a strain or a field, and directions in which it slides are pinned. That can leave one cell's modulus a fifth too high. The moduli are Voigt's averages, an upper bound. Neighbours are counted within 0.4 Å of the sum of their covalent radii but not across four-membered rings, and their means are over the atoms other than hydrogen. The mean bond length averages each kind of bond's median, and leaves out bonds to hydrogen. The formation energy is from the elements' crystals and molecules, whose runs had their own cutoff and k-meshes, with no correction. The electrons' responses are plain r²SCAN's. The spectrum is of independent electrons on a finer mesh, with the empty bands raised by HSE06's shift. The index is at 633 nm, from ε∞ in a finite field, with that spectrum's dispersion. A defect's absorption can pull a cell's index below √ε∞.", "check_against_measurements": {"summary": "Against measurements on deposited films, at their measured densities, this method's mean error, and its root-mean-square error in a change, were: Young's modulus 15% high and 31% (9 cases, and 4 with no value); index 31% high and 76% (10 cases, and 7 with no value); dielectric constant κ 4% low and 23% (13 cases, and 1 with no value). Over amorphous materials of all sorts, they were 1% high and 2% for 50 bond lengths, and 1% high and 13% for 53 coordination numbers. The index did no better than predicting no change. No formation energy or thermal conductivity was compared.", "properties": {"Young's modulus": {"bar": "missed, with an error in a change of 31%, against a bar of 22% and 143% for predicting no change", "least_change_taken_as_resolved": "37%"}, "dielectric constant κ": {"bar": "missed, with an error in a change of 23%, against a bar of 15% and 40% for predicting no change", "least_change_taken_as_resolved": "27%"}, "mean bond length": {"bar": "missed, with an error in a change of 2.7% among films, against a bar of 2% and 22% for predicting no change", "least_change_taken_as_resolved": "4%"}, "mean coordination number": {"bar": "missed, with an error in a change of 13% (15% among films), against a bar of 10% and 69% for predicting no change", "least_change_taken_as_resolved": "17%"}}, "failed": {"refractive index": "an error in a change of 76%, against a bar of 3.5% and 18% for predicting no change"}}, "atoms_in_the_cell": {"C": 83, "H": 16, "Si": 15}, "density_g_per_cm3": 2.051, "youngs_modulus_gpa": 171.054, "mean_coordination": 3.265, "mean_bond_length_angstrom": 1.609, "formation_energy_ev_per_atom": 0.381, "pressure_gpa": 0.151, "bulk_modulus_gpa": 117.319, "shear_modulus_gpa": 68.041, "hse06_gap_between_levels_at_gamma_ev": 0.216, "failures": ["It gave no response to a field. Its gap in r²SCAN is under 0.25 eV, which is too narrow for a finite field."], "structure_from_the_learned_potential": {"cubic_cell_side_angstrom": 10.511, "positions_angstrom": {"C": [[4.878, 8.48, 0.549], [4.34, 2.499, 5.19], [0.05, 6.554, 7.421], [6.67, 0.813, 6.876], [7.962, 6.171, 10.0], [3.982, 9.635, 6.895], [1.065, 7.368, 6.635], [8.366, 8.874, 0.514], [7.78, 2.148, 8.729], [0.511, 5.714, 3.08], [3.089, 2.686, 8.636], [4.908, 8.672, 6.479], [9.978, 3.109, 1.775], [8.736, 9.307, 9.7], [5.491, 2.482, 8.148], [0.426, 8.612, 10.181], [9.21, 5.439, 1.417], [7.273, 6.783, 7.022], [2.417, 7.277, 6.451], [4.438, 4.607, 8.078], [8.718, 6.428, 0.577], [6.9, 5.771, 3.791], [0.731, 2.64, 8.162], [2.415, 7.868, 0.459], [7.786, 4.825, 9.669], [0.572, 1.914, 9.437], [5.511, 5.58, 3.432], [3.697, 0.3, 5.999], [7.402, 6.933, 3.008], [5.123, 3.614, 4.766], [3.514, 9.41, 8.266], [9.891, 1.927, 10.171], [3.74, 7.69, 0.923], [1.572, 6.254, 2.201], [3.531, 6.587, 6.99], [10.095, 1.898, 1.127], [2.209, 9.303, 8.702], [5.517, 1.481, 7.156], [2.345, 3.532, 3.327], [2.898, 5.838, 2.445], [3.016, 1.727, 9.635], [8.678, 2.548, 9.715], [0.526, 8.685, 6.137], [6.718, 3.055, 8.52], [7.375, 4.779, 4.72], [3.923, 6.693, 1.948], [3.254, 4.628, 3.231], [4.47, 1.448, 6.137], [9.404, 8.566, 3.5], [4.61, 4.58, 3.805], [8.678, 4.725, 5.388], [1.614, 0.832, 0.964], [1.828, 8.664, 9.936], [1.978, 3.262, 7.967], [8.555, 3.825, 10.323], [5.172, 6.563, 2.504], [6.084, 8.426, 1.322], [9.269, 4.127, 1.01], [1.739, 1.453, 10.198], [6.472, 3.789, 5.144], [4.345, 3.266, 8.332], [10.161, 2.756, 7.164], [6.28, 7.397, 2.259], [0.227, 0.6, 1.523], [6.618, 10.508, 5.611], [4.806, 7.244, 6.972], [7.118, 9.283, 0.877], [3.345, 5.231, 7.464], [10.033, 9.155, 9.249], [6.0, 9.131, 5.58], [2.198, 4.454, 7.238], [7.352, 0.367, 4.531], [5.996, 6.444, 7.345], [0.091, 7.874, 0.811], [2.797, 0.273, 4.802], [9.593, 6.003, 2.736], [1.324, 7.275, 1.252], [9.107, 7.74, 1.156], [8.876, 7.43, 2.68], [7.819, 0.948, 7.83], [3.588, 0.361, 3.434], [6.788, 4.404, 8.785], [5.689, 5.331, 8.35]], "H": [[0.462, 5.703, 7.955], [6.062, 8.662, 4.596], [5.454, 5.945, 9.246], [6.798, 10.217, 0.424], [2.067, 8.377, 3.891], [2.78, 8.079, 5.831], [7.196, 10.277, 3.636], [9.066, 5.46, 3.516], [4.663, 0.242, 3.565], [10.277, 10.387, 0.84], [10.154, 7.205, 8.201], [9.276, 3.253, 7.572], [7.482, 6.952, 9.435], [1.43, 4.827, 6.586], [6.868, 3.082, 5.854], [0.739, 6.049, 4.105]], "Si": [[9.833, 3.317, 5.3], [9.023, 1.153, 4.64], [3.0, 2.047, 4.112], [3.236, 0.451, 1.669], [9.575, 0.943, 6.928], [4.991, 9.527, 9.48], [7.333, 9.739, 8.562], [7.526, 8.512, 6.564], [10.266, 10.223, 3.234], [4.596, 1.138, 10.45], [1.445, 9.494, 4.629], [8.938, 6.188, 6.404], [0.509, 9.704, 7.738], [0.547, 3.811, 3.236], [9.398, 8.299, 5.292]]}}, "structure_relaxed_by_dft": {"cubic_cell_side_angstrom": 10.511, "positions_angstrom": {"C": [[4.857, 8.502, 0.602], [4.32, 2.511, 5.234], [0.082, 6.501, 7.407], [6.686, 0.791, 6.869], [7.954, 6.191, 9.992], [3.975, 9.627, 6.933], [1.087, 7.323, 6.611], [8.341, 8.9, 0.536], [7.82, 2.162, 8.678], [0.491, 5.72, 3.097], [3.136, 2.658, 8.622], [4.873, 8.671, 6.469], [9.995, 3.106, 1.754], [8.713, 9.354, 9.722], [5.55, 2.512, 8.089], [0.393, 8.609, 10.194], [9.198, 5.439, 1.419], [7.277, 6.817, 7.0], [2.427, 7.225, 6.379], [4.466, 4.592, 8.051], [8.692, 6.443, 0.583], [6.894, 5.77, 3.819], [0.774, 2.617, 8.13], [2.395, 7.887, 0.492], [7.809, 4.84, 9.643], [0.615, 1.896, 9.413], [5.498, 5.6, 3.495], [3.685, 0.303, 6.041], [7.393, 6.94, 3.041], [5.118, 3.6, 4.791], [3.497, 9.45, 8.318], [9.924, 1.928, 10.139], [3.727, 7.711, 0.968], [1.557, 6.277, 2.233], [3.548, 6.552, 6.945], [10.098, 1.893, 1.113], [2.184, 9.325, 8.725], [5.528, 1.461, 7.162], [2.328, 3.521, 3.339], [2.879, 5.849, 2.487], [3.076, 1.761, 9.683], [8.723, 2.566, 9.671], [0.528, 8.652, 6.122], [6.776, 3.081, 8.457], [7.391, 4.74, 4.701], [3.905, 6.716, 1.998], [3.238, 4.64, 3.28], [4.448, 1.444, 6.184], [9.37, 8.575, 3.518], [4.594, 4.591, 3.854], [8.688, 4.698, 5.386], [1.636, 0.816, 0.954], [1.803, 8.686, 9.964], [2.031, 3.208, 7.914], [8.591, 3.841, 10.289], [5.149, 6.599, 2.576], [6.06, 8.437, 1.372], [9.306, 4.14, 0.983], [1.775, 1.462, 10.2], [6.495, 3.734, 5.114], [4.386, 3.25, 8.314], [10.197, 2.722, 7.142], [6.25, 7.43, 2.328], [0.234, 0.608, 1.512], [6.611, 10.501, 5.587], [4.806, 7.241, 6.963], [7.092, 9.304, 0.916], [3.376, 5.196, 7.406], [9.998, 9.161, 9.254], [5.97, 9.141, 5.559], [2.256, 4.383, 7.145], [7.298, 0.435, 4.493], [6.008, 6.454, 7.331], [0.061, 7.89, 0.828], [2.774, 0.263, 4.842], [9.575, 6.009, 2.744], [1.308, 7.295, 1.281], [9.077, 7.749, 1.17], [8.858, 7.417, 2.694], [7.843, 0.952, 7.802], [3.583, 0.338, 3.466], [6.833, 4.427, 8.742], [5.717, 5.331, 8.315]], "H": [[0.484, 5.612, 7.892], [6.033, 8.685, 4.565], [5.462, 5.937, 9.216], [6.749, 10.236, 0.466], [2.079, 8.366, 3.879], [2.787, 8.016, 5.736], [7.09, 10.433, 3.551], [9.039, 5.453, 3.507], [4.66, 0.205, 3.61], [10.291, 10.367, 0.844], [10.208, 7.122, 8.229], [9.325, 3.233, 7.579], [7.47, 6.973, 9.424], [1.5, 4.729, 6.454], [6.914, 2.991, 5.777], [0.7, 6.039, 4.136]], "Si": [[9.839, 3.286, 5.306], [9.001, 1.149, 4.636], [2.987, 2.029, 4.134], [3.261, 0.477, 1.695], [9.577, 0.906, 6.909], [4.93, 9.664, 9.603], [7.268, 9.755, 8.601], [7.488, 8.569, 6.593], [10.249, 10.237, 3.216], [4.676, 1.296, 0.091], [1.438, 9.48, 4.626], [8.953, 6.206, 6.385], [0.494, 9.674, 7.731], [0.532, 3.812, 3.229], [9.384, 8.278, 5.311]]}}, "run_times": ["melt and quenches on learned NEPs in LAMMPS, and an anneal on PET-MAD-S 1.6, 6 runs (112 to 115 atoms): 4,520 to 7,165 s each on 4 vCPUs (AMD EPYC).", "r²SCAN+rVV10 relaxation in VASP, 5 runs (114 to 115 atoms): 371 to 737 s each on 16 vCPUs (AMD EPYC, Intel Xeon).", "a step, with no result, 3 runs: 80 to 4,694 s each on 16 vCPUs (AMD EPYC, Intel Xeon).", "r²SCAN+rVV10 elastic constants in VASP, 5 runs (114 to 115 atoms): 638 to 1,187 s each on 16 vCPUs (AMD EPYC, Intel Xeon).", "HSE06 levels in VASP, 3 runs (114 atoms): 92 to 148 s each on 16 vCPUs (AMD EPYC).", "r²SCAN optical spectrum in VASP, 3 runs (114 atoms): 269 to 451 s each on 16 vCPUs (AMD EPYC, Intel Xeon)."]}